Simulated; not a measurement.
{"formula": "Sr10RhRu4O20", "space_group": "I4/m", "property": "band gap", "method": {"name": "HSE06, without phonons or spin–orbit coupling", "program": "dft", "known_error": "In our one test on a magnet of a 4d or 5d metal HSE06's gap was about 2 eV wider than the measured one, and in 44 magnetic insulators of 3d metals it missed by 0.7 eV on average."}, "notes": ["Whether the gap is direct is left open, since the calculated cell is nearly 5 copies of a smaller one, whose bands it folds together.", "The remaining notes are on the crystal's structure and ground state.", "Without a U, r²SCAN can turn an insulating oxide or halide with moments into a metal.", "r²SCAN can give a metal moments that are too large, or that the real one lacks, and can choose the wrong order."], "caution": "Some of these results are doubtful; see the notes after them.", "structure": {"cell": {"a": 8.725, "c": 12.632}, "sites": [["Sr", "4e", 0, 0, 0.3541], ["Sr", "16i", 0.099, 0.2962, 0.1452], ["Rh", "2a", 0, 0, 0], ["Ru", "8h", 0.1995, 0.5991, 0], ["O", "4c", 0, 0.5, 0], ["O", "4e", 0, 0, 0.164], ["O", "8h", 0.0981, 0.7953, 0], ["O", "8h", 0.2992, 0.4001, 0], ["O", "16i", 0.0998, 0.2978, 0.339]], "relaxed_in": "r²SCAN", "starting_structure": "a guess, made by putting other elements into another crystal's structure, and relaxing or resizing it with learned potentials"}, "values": {"band_gap_eV": 0.7, "gap_type": null, "least_direct_gap_eV": null}, "ground_state": {"method": "r²SCAN", "program": "dft", "energy_above_hull_meV_per_atom": 0, "band_gap_eV": 0.0, "magnetic_order": "ferromagnetic", "kind_of_order_is_decided_in_this_method": false}, "notes_on_the_results": {"notes": ["HSE06's state is the lower of two that were found with the d or f orbitals filled differently, by 2 meV per atom.", "HSE06 can hold up moments and open a false gap in a compound of a 4d or 5d metal that is really a metal, as many ruthenates and molybdates are.", "The structure was relaxed as a metal's, since r²SCAN leaves it no gap.", "The remaining notes are on the crystal's structure and ground state.", "The magnetic order is undecided, since the lowest states are too close to rank with confidence.", "The ground state leaves out spin–orbit coupling, which is strong on Ru, and can change or remove the moments, and with them the order and any gap."]}, "run_times": {"this_property": ["HSE06 single point with band energies, 3 runs (35 atoms, 3×3×3 k-mesh, spin-polarised): from 3.3 min (bands at 7 k-points) to 6.4 min (bands at 14 k-points) on 32 vCPUs (Intel Xeon), summing to 15 min.", "PBEsol+U single point, 5 runs (35 atoms, 2×2×2 k-mesh, spin-polarised): 33 to 50 s each on 4 vCPUs (Intel Xeon), summing to 3.7 min.", "PBEsol+U search for the lowest filling of the orbitals (35 atoms, 2×2×2 k-mesh, spin-polarised, light settings): 14 min on 16 vCPUs (Intel Xeon).", "PBEsol+U single point (35 atoms, 2×2×2 k-mesh, spin-polarised): 39 s on 4 vCPUs (Intel Xeon).", "Together these used 12 vCPU-hours."]}}